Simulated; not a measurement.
{"formula": "InAlTe2", "space_group": "I4/mcm", "property": "orbital make-up of the electronic states", "method": {"name": "r²SCAN+rVV10, with Löwdin's projections of the states", "program": "our DFT code", "known_error": "In our tests on 61 crystals, our DFT code and VASP agreed within 0.05 eV on a centre and 1 point on a share nine times in ten, but another choice of orbitals often changes a share by 10 to 60% of itself, and typically moves a centre by 0.1 eV, or by 0.3 for an early metal's d and 0.7 for a metal's p."}, "notes": ["Our DFT code projects the states on free atoms' orbitals, made orthogonal by Löwdin's method, and our own script averages over energy, so counts and shares are approximate.", "A shell's centre is the mean energy of the middle 80% of its filled states, over all its element's atoms, and its marks are the means around their 10% and 90% points. Its count includes its share of the bonds, so a formally empty shell has one too.", "Energies are from the valence-band top, and states are counted down to −17 eV. A shell may have gaps between its marks, so its centre is a mean and needn't be a level. Weight in a distant band can pull a mark far out, and the centre too.", "The shares of the highest filled and the lowest empty state are means over any states that are degenerate with them. Those within 0.3 eV can differ, since a flatter band nearby can outweigh that state.", "The rest of the states lies in shells that aren't named, such as most elements' outer s, or in no orbital, as between the atoms.", "These states are calculated without spin–orbit coupling, which would split In 5p and Te 5p, and could mix or swap the make-up of the band edges."], "caution": "The crystal's structure or ground state is in some doubt; see the notes after the results.", "structure": {"cell": {"a": 8.495, "c": 6.717}, "sites": [["In", "4a", 0, 0, 0.25], ["Al", "4b", 0, 0.5, 0.25], ["Te", "8h", 0.1695, 0.6695, 0]], "relaxed_in": "r²SCAN+rVV10", "starting_structure": "a calculated one, made by putting other elements into a structure from the Materials Project or the Crystallography Open Database and relaxing it with the learned potential PET-OMat"}, "values": {"filled_shells": {"In 5s": {"electrons_per_atom": 1.8, "centre_eV": -3.8, "lower_mark_eV": -6.2, "upper_mark_eV": -1.0}, "In 5p": {"electrons_per_atom": 1.2, "centre_eV": null, "lower_mark_eV": null, "upper_mark_eV": -1.7}, "Al 3p": {"electrons_per_atom": 1.8, "centre_eV": null, "lower_mark_eV": null, "upper_mark_eV": -1.9}, "Te 5s": {"electrons_per_atom": 1.7, "centre_eV": -11.23, "lower_mark_eV": -12.2, "upper_mark_eV": -6.7}, "Te 5p": {"electrons_per_atom": 4.4, "centre_eV": -2.81, "lower_mark_eV": -5.6, "upper_mark_eV": -1.2}}, "shares_within_0.3_eV_of_the_valence_band_top_percent": {"Te 5p": 60, "In 5s": 34, "In 5p": 2, "Al 3p": 1, "the rest": 2}, "shares_within_0.3_eV_of_the_conduction_band_bottom_percent": {"In 5p": 69, "Te 5s": 12, "Te 5p": 8, "Al 3p": 5, "In 5s": 1, "the rest": 4}, "shares_of_the_highest_filled_state_percent": {"Te 5p": 62, "In 5s": 35, "the rest": 2}, "shares_of_the_lowest_empty_state_percent": {"In 5p": 74, "Te 5s": 15, "Al 3p": 5, "Te 5p": 3, "the rest": 2}}, "ground_state": {"method": "r²SCAN+rVV10", "program": "our DFT code", "energy_above_hull_meV_per_atom": 0, "magnetic_order": "none"}, "notes_on_the_results": {"notes": ["Part of In 5p lies far down, among the s bands, which pull its lower mark down to −11.1 eV, and can pull its centre too, which comes out at −4.28 eV, so neither is given as a value.", "Part of Al 3p lies far down, among the s bands, which pull its lower mark down to −11.6 eV, and can pull its centre too, which comes out at −5.41 eV, so neither is given as a value.", "The remaining notes are on the crystal's structure and ground state.", "In r²SCAN+rVV10, a gap as narrow as this crystal's is often half the real one, or less."]}, "run_times": {"this_property": ["Our DFT code, r²SCAN+rVV10 single point with density of states (8 atoms, 7×7×7 k-mesh, 11×11×11 k-mesh for the density of states): 29 s on 16 vCPUs (Intel Xeon)."]}}